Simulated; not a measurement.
{"formula": "LaRh2", "space_group": "Fd-3m", "property": "relaxed structure and ground state", "method": {"name": "vdW-DF3-opt2", "program": "VASP 6.6.1", "in_general": "The crystal is relaxed with density functional theory in VASP, a plane-wave PAW code, using vdW-DF3-opt2, a nonlocal van der Waals functional, with spin. DFT starts from a learned potential's guess (PET-MAD or PET-OMat) where that lies near the starting structure, and from the starting structure too where the guess goes far. A few collinear magnetic orders are tried wherever a moment survives, and the relaxation keeps the starting symmetry unless such an order lowers it. All this is at 0 K, for perfectly ordered crystals, without zero-point energy, spin–orbit coupling or a Hubbard U. VASP gives the energies, forces and stresses, and our own optimiser moves the atoms and the cell, with the stress corrected for the finite cutoff."}, "structure": {"origin_choice": 2, "cell": {"a": 7.632}, "sites": [["La", "8a", 0.125, 0.125, 0.125], ["Rh", "16d", 0.5, 0.5, 0.5]], "relaxed_in": "vdW-DF3-opt2", "starting_structure": "a measured one from the Crystallography Open Database", "before_relaxation": {"space_group": "Fd-3m", "origin_choice": 2, "cell": {"a": 7.628}, "sites": [["La", "8a", 0.125, 0.125, 0.125], ["Rh", "16d", 0.5, 0.5, 0.5]]}}, "values": {"volume_Å3_per_atom": 18.52, "density_g_per_cm3": 10.3, "formation_energy_eV_per_atom": -0.706, "band_gap_eV": 0.0, "magnetic_order": "none"}, "measured": ["Measured at an unlisted temperature: a = 7.628 Å (Transactions of the Metallurgical Society of AIME 245, 1561, 1969; COD 1539384). The relaxed volume is 0.2% larger."], "notes_on_the_results": {"notes": ["Relaxed LaRh₂: space group Fd-3m, 6 atoms in the primitive cell, 18.52 Å³ per atom, 10.30 g/cm³", "Neighbours: La has 12 Rh at 3.16 Å and 4 La at 3.30 Å. Rh has 6 Rh at 2.70 Å and 6 La at 3.16 Å [icosahedron].", "Formation energy: −0.706 eV per atom, from double hcp La (space group P6_3/mmc) and fcc Rh (space group Fm-3m).", "Magnetism: no moments. No lower state came from starting with parallel spins.", "Band gap (vdW-DF3-opt2): none, so it is a metal. The density of states at the Fermi level, averaged over about 0.1 eV, is 0.46 per eV per atom."]}, "run_times": {"this_calculation": ["The learned potential PET-MAD, first guess at the structure, which DFT may not use (6 atoms): 12 s on 4 vCPUs (AMD EPYC).", "VASP, vdW-DF3-opt2 single point, 4 runs (6 atoms): from 57 s (432 k-points) to 32 min (6×6×6 k-mesh, light settings) on 16 vCPUs (AMD EPYC), summing to 36 min.", "The learned potential PET-OMat, finite-difference Hessian to precondition DFT's relaxation (6 atoms): 8 s on 4 vCPUs (AMD EPYC).", "VASP, vdW-DF3-opt2 relaxation (6 atoms, 6×6×6 k-mesh, 4 steps): 2.3 min on 16 vCPUs (AMD EPYC).", "VASP, vdW-DF3-opt2 single point with band energies (6 atoms, 432 k-points, bands at 45 k-points): 14 min on 16 vCPUs (AMD EPYC).", "Together these used 14 vCPU-hours."]}}